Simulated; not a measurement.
{"formula": "Sr2ZnRuO5", "space_group": "Cmc2_1", "property": "Mössbauer parameters", "of": {"nucleus": "99Ru"}, "method": {"name": "r²SCAN", "program": "dft", "known_error": "In our tests its isomer shifts missed 11 measured ones by 0.06 mm/s on average, of a range of 1.9."}, "notes": ["The parameters are for atoms at rest. Velocities are for the γ ray of 89.4 keV. The coupling is eQVzz, for the excited level's tabulated quadrupole moment Q of +231 mb (Stone, IAEA, INDC(NDS)-0833, 2021).", "The hyperfine field rests on the calculated magnetic order, leaves out its orbital and dipolar parts, which can be as large, and isn't given as a value. In our tests on two oxides, with parallel spins, it was 0.9 and 2.9 times the measured one.", "The isomer shift is against Ru metal, from the density at the nucleus by a straight line that is fitted to the measured shifts of 11 sites. Four of those are complex ions, which we calculated in salts of our own choice. We haven't compared this nucleus's calculated couplings with measured ones.", "The gradients are those of the magnetic state, whose order, uneven filling of the orbitals or slight distortion can give a site a gradient or an asymmetry that the structure's symmetry forbids.", "The gradient at Ru depends on how its open d shell is filled, which spin–orbit coupling, left out here, can change. In our tests on four salts of Fe with nearly degenerate d orbitals, the splittings were mostly 1.6 to 3 times too large.", "The remaining notes are on the crystal's structure and ground state.", "r²SCAN can choose the wrong magnetic order, or give one to a crystal that really has none."], "caution": "The crystal's structure or ground state is in some doubt; see the notes after the results.", "values": {"sites": {"Ru": {"isomer_shift_mm_per_s": -0.26, "quadrupole_coupling_mm_per_s": 0.57, "Vzz_1e21_V_per_m2": 7.41, "asymmetry": 0.02, "Vzz_axis": "along b (towards a neighbouring O)", "contact_hyperfine_field_T": null}}}, "structure": {"cell": {"a": 3.313, "b": 14.078, "c": 10.117}, "sites": [["Sr", "4a", 0, 0.1112, 0], ["Sr", "4a", 0, 0.1312, 0.3967], ["Zn", "4a", 0, 0.4577, 0.2346], ["Ru", "4a", 0, 0.2152, 0.6797], ["O", "4a", 0, 0.071, 0.6488], ["O", "4a", 0, 0.2823, 0.0563], ["O", "4a", 0, 0.3016, 0.3046], ["O", "4a", 0, 0.3507, 0.6919], ["O", "4a", 0, 0.4991, 0.91]], "relaxed_in": "r²SCAN", "starting_structure": "a calculated one from the Alexandria database"}, "ground_state": {"method": "r²SCAN", "program": "dft", "energy_above_hull_meV_per_atom": 63, "magnetic_order": "antiferromagnetic"}, "notes_on_the_results": {"notes": ["At Ru the calculation gives a contact hyperfine field of size 34.6 T.", "By Löwdin's projections, Ru's d orbitals hold 6.26 electrons, and dxy + dx²−y² − (dxz + dyz)/2 − dz² is +0.48, with z along the axis of Vzz. These counts move charge from anions to cations, so they compare only between sites with like neighbours, and to about 0.03 electron. A positive imbalance makes Vzz more positive, but uneven p orbitals, which aren't counted, often outweigh it.", "The remaining notes are on the crystal's structure and ground state.", "Without a U, the gap in r²SCAN of a compound with moments on an open d shell can be several times too narrow.", "The ground state leaves out spin–orbit coupling, which is strong on Ru, and can change or remove the moments, and with them the order and any gap."]}, "run_times": {"this_property": ["r²SCAN single point with electric field gradients (36 atoms, 96 k-points, spin-polarised): 2.5 min on 16 vCPUs (AMD EPYC).", "r²SCAN single point (36 atoms, 96 k-points, spin-polarised): 2.9 min on 16 vCPUs (AMD EPYC).", "Together these used 86 vCPU-minutes."]}}